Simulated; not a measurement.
{"series": "Guests in place of Ru at the Σ7 (321)[-111] symmetric tilt boundary of RuAl (CsCl type)", "what_changes": "the guest", "about": "These values are gathered from the members' own records, and the series may have further members that aren't given here. A pair of members is compared in the methods that have both. The methods disagree on it if two put it in opposite orders, each by more than any stated margin, and it's otherwise too close to tell if one is within that margin. Signs are counted likewise. A percentage is null where the mean size is within the margin. Agreement between methods doesn't show that they're right.", "quantities": [{"quantity": "segregation energy, in eV: the guest's lowest form at the boundary less its lowest in the bulk, so negative where it's bound", "methods_and_checks": [{"for": ["Al in place of Ru", "Si in place of Ru", "P in place of Ru"], "about": "r²SCAN relaxations, from a learned potential's search, with the other methods as single points on those structures, scaled to their own lattices. They're at 0 K, with one guest in a small periodic cell. A guest is kept to its named sort of site, in the bulk too, though it may prefer another. In our tests on 6 cases in conducting compounds, twice the area moved the lowest segregation energy by 0.03 eV on average (3% of the mean size, and at most 0.05 eV), and the change in the work of separation by 0.02 eV on average (2% of the mean size, and at most 0.03 eV). Harder searches on other potentials found a form over 0.05 eV lower, in the bulk or at the boundary, in 1 of 20 random cases, and on the faces in 1 of 20. The wider cells were of NiAl, RuAl and TiN, the searches were in those, ZrN and TaN, and neither had a silicide or an antisite. The perfect crystal's energy, from which a segregation energy counts, is corrected to a cell of 432 sites, by r²SCAN's change there, in every method. Too few measurements could be compared to pass or fail our segregation energies in conducting compounds. Against the only one, a loosely measured free energy in NiAl, r²SCAN bound the guest too strongly, by 438% of the measured size."}, {"for": ["S in place of Ru", "Cl in place of Ru", "Ti in place of Ru", "Ni in place of Ru", "Cu in place of Ru", "W in place of Ru"], "about": "r²SCAN relaxations, from a learned potential's search, with the other methods as single points on those structures, scaled to their own lattices. They're at 0 K, with one guest in a small periodic cell. A guest is kept to its named sort of site, in the bulk too, though it may prefer another. In our tests on 6 cases in conducting compounds, twice the area moved the lowest segregation energy by 0.03 eV on average (3% of the mean size, and at most 0.05 eV), and the change in the work of separation by 0.02 eV on average (2% of the mean size, and at most 0.03 eV). Harder searches on other potentials found a form over 0.05 eV lower, in the bulk or at the boundary, in 1 of 20 random cases, and on the faces in 1 of 20. The wider cells were of NiAl, RuAl and TiN, the searches were in those, ZrN and TaN, and neither had a silicide or an antisite. Too few measurements could be compared to pass or fail our segregation energies in conducting compounds. Against the only one, a loosely measured free energy in NiAl, r²SCAN bound the guest too strongly, by 438% of the measured size."}, {"for": ["Mn in place of Ru", "Co in place of Ru"], "about": "r²SCAN relaxations, from a learned potential's search, with the other methods as single points on those structures, scaled to their own lattices. They're at 0 K, with one guest in a small periodic cell. A guest is kept to its named sort of site, in the bulk too, though it may prefer another. In our tests on 6 cases in conducting compounds, twice the area moved the lowest segregation energy by 0.03 eV on average (3% of the mean size, and at most 0.05 eV), and the change in the work of separation by 0.02 eV on average (2% of the mean size, and at most 0.03 eV). Harder searches on other potentials found a form over 0.05 eV lower, in the bulk or at the boundary, in 1 of 20 random cases, and on the faces in 1 of 20. The wider cells were of NiAl, RuAl and TiN, the searches were in those, ZrN and TaN, and neither had a silicide or an antisite. Too few measurements could be compared to pass or fail our segregation energies in conducting compounds. Against the only one, a loosely measured free energy in NiAl, r²SCAN bound the guest too strongly, by 438% of the measured size."}], "members": [{"member": "Al in place of Ru", "r²SCAN": -0.47, "PBEsol": -0.52, "RPBE": -0.45}, {"member": "Si in place of Ru", "r²SCAN": -1.05, "PBEsol": -1.05, "RPBE": -0.98}, {"member": "P in place of Ru", "r²SCAN": -1.36, "PBEsol": -1.31, "RPBE": -1.22}, {"member": "S in place of Ru", "r²SCAN": -1.43, "PBEsol": -1.45, "RPBE": -1.4}, {"member": "Cl in place of Ru", "r²SCAN": -1.64, "PBEsol": -1.64, "RPBE": -1.56}, {"member": "Ti in place of Ru", "r²SCAN": -0.61, "PBEsol": -0.67, "RPBE": -0.6}, {"member": "Mn in place of Ru", "r²SCAN": -0.17, "PBEsol": -0.26, "RPBE": -0.18}, {"member": "Co in place of Ru", "r²SCAN": -0.46, "PBEsol": -0.36, "RPBE": -0.3}, {"member": "Ni in place of Ru", "r²SCAN": -0.52, "PBEsol": -0.56, "RPBE": -0.45}, {"member": "Cu in place of Ru", "r²SCAN": -0.57, "PBEsol": -0.62, "RPBE": -0.49}, {"member": "W in place of Ru", "r²SCAN": -0.56, "PBEsol": -0.62, "RPBE": -0.57}], "agreement": {"margin": 0.05, "PBEsol against r²SCAN": {"on_each_member's_sign": {"agree": 11, "disagree": 0}, "on_each_pair's_order": {"agree": 48, "disagree": 0, "too_close_to_tell": 7}, "mean_difference": -0.02, "mean_absolute_difference_as_percent_of_the_mean_size": 5.9, "mean_absolute_difference_in_changes_between_members_as_percent_of_their_mean_size": 11.3}, "RPBE against r²SCAN": {"on_each_member's_sign": {"agree": 11, "disagree": 0}, "on_each_pair's_order": {"agree": 47, "disagree": 0, "too_close_to_tell": 8}, "mean_difference": 0.0582, "mean_absolute_difference_as_percent_of_the_mean_size": 7.7, "mean_absolute_difference_in_changes_between_members_as_percent_of_their_mean_size": 12.1}}}, {"quantity": "change in the ideal work of separation, in eV for each guest, when the boundary is parted into two free faces, with the guest in its lowest form on or just under either face", "methods_and_checks": [{"for": ["Al in place of Ru", "Si in place of Ru", "P in place of Ru", "S in place of Ru", "Cl in place of Ru", "Ti in place of Ru", "Cu in place of Ru", "W in place of Ru"], "about": "r²SCAN relaxations, from a learned potential's search, with the other methods as single points on those structures, scaled to their own lattices. They're at 0 K, with one guest in a small periodic cell. A guest is kept to its named sort of site, in the bulk too, though it may prefer another. In our tests on 6 cases in conducting compounds, twice the area moved the lowest segregation energy by 0.03 eV on average (3% of the mean size, and at most 0.05 eV), and the change in the work of separation by 0.02 eV on average (2% of the mean size, and at most 0.03 eV). Harder searches on other potentials found a form over 0.05 eV lower, in the bulk or at the boundary, in 1 of 20 random cases, and on the faces in 1 of 20. The wider cells were of NiAl, RuAl and TiN, the searches were in those, ZrN and TaN, and neither had a silicide or an antisite. Too few measurements could be compared to pass or fail our changes to cohesion in conducting compounds. r²SCAN had the right sign for 0 of 2 guests that mechanical tests find to strengthen NiAl's boundaries, or for 2 of 2 with the guest left where the cut finds it. No other compound was checked."}, {"for": ["Mn in place of Ru", "Co in place of Ru"], "about": "r²SCAN relaxations, from a learned potential's search, with the other methods as single points on those structures, scaled to their own lattices. They're at 0 K, with one guest in a small periodic cell. A guest is kept to its named sort of site, in the bulk too, though it may prefer another. In our tests on 6 cases in conducting compounds, twice the area moved the lowest segregation energy by 0.03 eV on average (3% of the mean size, and at most 0.05 eV), and the change in the work of separation by 0.02 eV on average (2% of the mean size, and at most 0.03 eV). Harder searches on other potentials found a form over 0.05 eV lower, in the bulk or at the boundary, in 1 of 20 random cases, and on the faces in 1 of 20. The wider cells were of NiAl, RuAl and TiN, the searches were in those, ZrN and TaN, and neither had a silicide or an antisite. Too few measurements could be compared to pass or fail our changes to cohesion in conducting compounds. r²SCAN had the right sign for 0 of 2 guests that mechanical tests find to strengthen NiAl's boundaries, or for 2 of 2 with the guest left where the cut finds it. No other compound was checked."}], "members": [{"member": "Al in place of Ru", "note": "In r²SCAN, on the faces, the cell without the guest is magnetic, which may be an artefact.", "r²SCAN": -1.05, "PBEsol": -1.33, "RPBE": -1.06}, {"member": "Si in place of Ru", "note": "In r²SCAN, on the faces, the cell without the guest is magnetic, which may be an artefact.", "r²SCAN": -1.51, "PBEsol": -1.68, "RPBE": -1.52}, {"member": "P in place of Ru", "note": "In r²SCAN, on the faces, the cell without the guest is magnetic, which may be an artefact.", "r²SCAN": -1.65, "PBEsol": -1.68, "RPBE": -1.7}, {"member": "S in place of Ru", "note": "In r²SCAN, on the faces, the cell without the guest is magnetic, which may be an artefact.", "r²SCAN": -2.6, "PBEsol": -2.54, "RPBE": -2.45}, {"member": "Cl in place of Ru", "note": "In r²SCAN, on the faces, the cell without the guest is magnetic, which may be an artefact.", "r²SCAN": -3.76, "PBEsol": -3.56, "RPBE": -3.67}, {"member": "Ti in place of Ru", "note": "In r²SCAN, on the faces, the cell without the guest is magnetic, which may be an artefact.", "r²SCAN": -0.31, "PBEsol": -0.52, "RPBE": -0.35}, {"member": "Mn in place of Ru", "note": "In r²SCAN, on the faces, the cell without the guest is magnetic, which may be an artefact.", "r²SCAN": -0.59, "PBEsol": -0.39, "RPBE": -0.46}, {"member": "Co in place of Ru", "note": "In r²SCAN, on the faces, the cell without the guest is magnetic, which may be an artefact.", "r²SCAN": -0.17, "PBEsol": 0.19, "RPBE": 0.06}, {"member": "Cu in place of Ru", "note": "In r²SCAN, on the faces, the cell without the guest is magnetic, which may be an artefact.", "r²SCAN": -0.23, "PBEsol": -0.35, "RPBE": -0.37}, {"member": "W in place of Ru", "note": "In r²SCAN, on the faces, the cell without the guest is magnetic, which may be an artefact.", "r²SCAN": -0.31, "PBEsol": -0.24, "RPBE": -0.26}], "agreement": {"margin": 0.05, "PBEsol against r²SCAN": {"on_each_member's_sign": {"agree": 9, "disagree": 1}, "on_each_pair's_order": {"agree": 40, "disagree": 2, "too_close_to_tell": 3}, "mean_difference": 0.008, "mean_absolute_difference_as_percent_of_the_mean_size": 14.0, "mean_absolute_difference_in_changes_between_members_as_percent_of_their_mean_size": 18.7}, "RPBE against r²SCAN": {"on_each_member's_sign": {"agree": 9, "disagree": 1}, "on_each_pair's_order": {"agree": 42, "disagree": 1, "too_close_to_tell": 2}, "mean_difference": 0.04, "mean_absolute_difference_as_percent_of_the_mean_size": 7.4, "mean_absolute_difference_in_changes_between_members_as_percent_of_their_mean_size": 10.0}}}]}